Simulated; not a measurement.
{"material": "amorphous Ta₀.₈La₀.₂O₁.₉₇N₀.₂₂ on monolayer WSe₂", "family": "amorphous insulators on monolayer channels", "design": {"channel": "WSe2", "host": "Ta", "guest": "La", "share": 0.2, "nitrogen": 0.1}, "what": "one cell of amorphous Ta₀.₈La₀.₂O₁.₉₇N₀.₂₂", "formula": "La6Ta24N6O60", "method": "Quenched from the melt with the learned potential PET-MAD, which also gave the vibrations, and relaxed with its cell in r²SCAN (our DFT code). The gap with vibrations is from one snapshot, so its difference from the gap at rest is noisy. A gap is at Γ. It passes over one filled level for every 20 anions, and up to as many empty ones that are spread over fewer than ten atoms. The optical permittivity is from r²SCAN in VASP.", "check_against_measurements": {"summary": "This method failed its check, against 20 barriers for holes by photoemission on MoS₂ and WS₂ of one or more layers. A change of insulator was 1.31 eV off (root mean square), where 0.5 was allowed and predicting no change gives 1.28. The values were 1.0 eV off, and the worst, one each of TiO₂ and ZnO, 2.5 eV. Three changes of channel on silica were 0.95 eV off, against 0.57. Six conduction edges by internal photoemission were from 0.4 eV too low to 1.4 eV too high. These figures are from before hydrogen was tethered to the anions in the melt. The channel's gap, which the barrier for electrons subtracts, is unchecked, as are the density, the permittivity and the bonds.", "properties": {}}, "caveats": ["By our own rule, a cell is partly crystallised if its cations' strongest Bragg peak is over half a perfect crystal's. Glassy ones have 0.15 to 0.4 of it, and some lie between.", "The hybrid's gaps of these glasses can miss those of real films by about 2 eV either way. Silica's is 9.9 eV against a measured 8.9 (Afanas'ev and Stesmans, 2000)."], "quench_ps": 14.1, "partly_crystallised": false, "density_g_cm3": 7.177, "optical_permittivity_zz": 4.29, "gap_ev": {"r2scan": 3.467, "hse06": 4.372, "dielectric_dependent_pbe0": 4.993, "dielectric_dependent_pbe0_with_vibrations": 4.774}, "cations": {"La": {"anions_around": 7.5, "median_bond_angstrom": 2.564}, "Ta": {"anions_around": 5.375, "median_bond_angstrom": 1.964}}, "largest_force_left_ev_angstrom": 0.033, "structure_from_learned_potential": {"lattice_angstrom": [[11.278, 0.0, 0.0], [0.0, 11.278, 0.0], [0.0, 0.0, 11.278]], "sites_fractional": [["Ta", 0.559, 0.5657, 0.055], ["O", 0.5043, 0.985, 0.1414], ["Ta", 0.9606, 0.227, 0.9066], ["O", 0.0721, 0.7874, 0.8253], ["O", 0.897, 0.4132, 0.1892], ["O", 0.7867, 0.054, 0.068], ["Ta", 0.4809, 0.2619, 0.4169], ["La", 0.7526, 0.7973, 0.8839], ["Ta", 0.9988, 0.3376, 0.5934], ["Ta", 0.026, 0.6529, 0.7136], ["Ta", 0.8525, 0.7598, 0.4467], ["Ta", 0.8464, 0.946, 0.1681], ["Ta", 0.9428, 0.0761, 0.3982], ["O", 0.4112, 0.2864, 0.5732], ["O", 0.3973, 0.1009, 0.4224], ["O", 0.6989, 0.0613, 0.6405], ["O", 0.2469, 0.5023, 0.9563], ["O", 0.7098, 0.6239, 0.019], ["La", 0.7299, 0.2558, 0.1642], ["O", 0.2564, 0.8394, 0.4995], ["O", 0.9636, 0.7224, 0.5754], ["N", 0.8148, 0.5941, 0.3931], ["O", 0.1429, 0.4578, 0.1992], ["O", 0.2423, 0.7107, 0.9849], ["O", 0.6089, 0.4194, 0.1058], ["N", 0.0304, 0.0976, 0.996], ["Ta", 0.2977, 0.2006, 0.6885], ["O", 0.5945, 0.9389, 0.8386], ["O", 0.7089, 0.8339, 0.1534], ["Ta", 0.5671, 0.5372, 0.748], ["O", 0.3602, 0.3865, 0.3626], ["N", 0.5923, 0.4149, 0.3726], ["O", 0.6993, 0.8004, 0.4702], ["O", 0.8213, 0.2777, 0.9737], ["O", 0.2656, 0.9347, 0.3002], ["Ta", 0.3322, 0.6464, 0.845], ["O", 0.624, 0.3848, 0.7799], ["O", 0.3168, 0.3681, 0.7683], ["N", 0.3814, 0.6194, 0.4186], ["O", 0.4129, 0.5864, 0.6875], ["Ta", 0.4434, 0.146, 0.1008], ["O", 0.49, 0.7513, 0.0385], ["O", 0.2116, 0.1839, 0.8317], ["O", 0.914, 0.8259, 0.0408], ["La", 0.8503, 0.6179, 0.1739], ["O", 0.9978, 0.0077, 0.2364], ["O", 0.5756, 0.1753, 0.0092], ["La", 0.614, 0.9847, 0.4551], ["O", 0.7821, 0.0261, 0.3047], ["O", 0.9402, 0.1659, 0.5534], ["Ta", 0.5448, 0.8258, 0.1692], ["O", 0.3835, 0.531, 0.1519], ["O", 0.1419, 0.8934, 0.0847], ["O", 0.4408, 0.1165, 0.7669], ["O", 0.4716, 0.832, 0.3253], ["O", 0.0492, 0.6334, 0.0739], ["O", 0.6319, 0.5406, 0.5842], ["Ta", 0.258, 0.0091, 0.4512], ["O", 0.9828, 0.3137, 0.7545], ["O", 0.1701, 0.2789, 0.6011], ["O", 0.1991, 0.6107, 0.7438], ["N", 0.8909, 0.9475, 0.4958], ["Ta", 0.2174, 0.5761, 0.1136], ["O", 0.3693, 0.8085, 0.8079], ["Ta", 0.4574, 0.9445, 0.7545], ["Ta", 0.2466, 0.3326, 0.9192], ["O", 0.4919, 0.2169, 0.2402], ["O", 0.0856, 0.3314, 0.9693], ["La", 0.6582, 0.1923, 0.8211], ["O", 0.0516, 0.5004, 0.6217], ["O", 0.8599, 0.8863, 0.7383], ["Ta", 0.0287, 0.3399, 0.2652], ["O", 0.8969, 0.7953, 0.2887], ["Ta", 0.317, 0.7697, 0.3591], ["Ta", 0.0743, 0.7805, 0.9908], ["O", 0.2699, 0.0469, 0.6236], ["O", 0.3608, 0.2861, 0.0258], ["Ta", 0.725, 0.4756, 0.4692], ["N", 0.4727, 0.5586, 0.9032], ["O", 0.901, 0.2248, 0.3142], ["O", 0.1137, 0.0809, 0.4248], ["O", 0.2286, 0.6983, 0.2356], ["O", 0.2902, 0.0784, 0.0731], ["O", 0.9093, 0.6172, 0.8125], ["Ta", 0.4591, 0.5166, 0.3119], ["O", 0.8371, 0.3767, 0.545], ["O", 0.8714, 0.125, 0.795], ["O", 0.1227, 0.2123, 0.2103], ["Ta", 0.1277, 0.0628, 0.1197], ["Ta", 0.8565, 0.0238, 0.6533], ["La", 0.2749, 0.4781, 0.5721], ["O", 0.5672, 0.6386, 0.2237], ["O", 0.624, 0.1917, 0.4456], ["O", 0.4913, 0.9112, 0.6031], ["O", 0.6576, 0.6671, 0.7759], ["O", 0.0581, 0.376, 0.4217]]}, "structure_after_r2scan": {"lattice_angstrom": [[11.191, 0.098, 0.017], [0.098, 11.328, 0.071], [0.017, 0.071, 11.353]], "sites_fractional": [["Ta", 0.5593, 0.5693, 0.0572], ["O", 0.5058, 0.9863, 0.1455], ["Ta", 0.9609, 0.2287, 0.9037], ["O", 0.0716, 0.7864, 0.8238], ["O", 0.8948, 0.415, 0.1886], ["O", 0.7855, 0.0526, 0.068], ["Ta", 0.4807, 0.2605, 0.4159], ["La", 0.7531, 0.794, 0.8802], ["Ta", 0.0005, 0.3389, 0.5903], ["Ta", 0.0283, 0.6517, 0.7136], ["Ta", 0.852, 0.7572, 0.4475], ["Ta", 0.8452, 0.9445, 0.1688], ["Ta", 0.9407, 0.0771, 0.3963], ["O", 0.4139, 0.2836, 0.5732], ["O", 0.3969, 0.1017, 0.4218], ["O", 0.6975, 0.0641, 0.6439], ["O", 0.2503, 0.5033, 0.9567], ["O", 0.7099, 0.6291, 0.021], ["La", 0.7294, 0.2547, 0.1648], ["O", 0.2558, 0.8384, 0.4998], ["O", 0.964, 0.7228, 0.5754], ["N", 0.8146, 0.5947, 0.3952], ["O", 0.1431, 0.4565, 0.1965], ["O", 0.2424, 0.7104, 0.9863], ["O", 0.6123, 0.4227, 0.1065], ["N", 0.0327, 0.1028, 0.9965], ["Ta", 0.2981, 0.1999, 0.6881], ["O", 0.5917, 0.9341, 0.8374], ["O", 0.7097, 0.832, 0.1611], ["Ta", 0.5716, 0.5362, 0.748], ["O", 0.3599, 0.3879, 0.3637], ["N", 0.5929, 0.4124, 0.3718], ["O", 0.697, 0.7966, 0.4722], ["O", 0.8193, 0.2759, 0.9714], ["O", 0.2647, 0.9354, 0.3013], ["Ta", 0.3325, 0.6467, 0.8456], ["O", 0.6255, 0.3823, 0.7767], ["O", 0.3185, 0.3673, 0.767], ["N", 0.3824, 0.6185, 0.4198], ["O", 0.4144, 0.5873, 0.6912], ["Ta", 0.4422, 0.147, 0.1027], ["O", 0.4873, 0.7527, 0.0453], ["O", 0.2083, 0.1881, 0.8294], ["O", 0.9108, 0.8262, 0.0395], ["La", 0.8499, 0.6209, 0.1767], ["O", 0.9968, 0.0071, 0.2367], ["O", 0.5741, 0.1759, 0.0109], ["La", 0.6194, 0.9835, 0.4587], ["O", 0.7801, 0.0278, 0.3025], ["O", 0.9409, 0.1665, 0.5501], ["Ta", 0.5436, 0.8266, 0.1734], ["O", 0.3859, 0.5314, 0.1511], ["O", 0.1392, 0.8946, 0.0802], ["O", 0.4402, 0.1164, 0.7695], ["O", 0.4713, 0.8297, 0.3286], ["O", 0.0493, 0.6363, 0.0757], ["O", 0.6257, 0.5399, 0.5807], ["Ta", 0.2595, 0.0074, 0.452], ["O", 0.9849, 0.3118, 0.7495], ["O", 0.1721, 0.2793, 0.5969], ["O", 0.1998, 0.6087, 0.7433], ["N", 0.8825, 0.9513, 0.495], ["Ta", 0.2178, 0.5767, 0.1142], ["O", 0.3664, 0.8079, 0.8085], ["Ta", 0.4532, 0.9444, 0.7544], ["Ta", 0.2435, 0.3354, 0.9167], ["O", 0.4915, 0.2184, 0.2397], ["O", 0.0804, 0.3394, 0.9626], ["La", 0.6573, 0.1897, 0.8234], ["O", 0.0542, 0.4997, 0.6187], ["O", 0.8618, 0.8895, 0.7381], ["Ta", 0.0284, 0.3399, 0.2626], ["O", 0.9007, 0.7939, 0.2919], ["Ta", 0.3155, 0.7688, 0.3595], ["Ta", 0.0735, 0.7817, 0.9886], ["O", 0.2712, 0.0467, 0.625], ["O", 0.3541, 0.284, 0.0265], ["Ta", 0.7228, 0.4751, 0.4692], ["N", 0.4774, 0.5639, 0.9036], ["O", 0.8988, 0.2249, 0.3117], ["O", 0.1126, 0.0767, 0.4256], ["O", 0.228, 0.6967, 0.2365], ["O", 0.2917, 0.0744, 0.0744], ["O", 0.9147, 0.6132, 0.8143], ["Ta", 0.4593, 0.5163, 0.3122], ["O", 0.8353, 0.3786, 0.5483], ["O", 0.8737, 0.1264, 0.7934], ["O", 0.1226, 0.2106, 0.2097], ["Ta", 0.1285, 0.0615, 0.1203], ["Ta", 0.8573, 0.027, 0.6531], ["La", 0.2795, 0.4785, 0.574], ["O", 0.5686, 0.6371, 0.2265], ["O", 0.6265, 0.1904, 0.4421], ["O", 0.4906, 0.9136, 0.6047], ["O", 0.6695, 0.6595, 0.7713], ["O", 0.0545, 0.375, 0.4177]]}, "run_times": ["r²SCAN and HSE06 on the channel in our DFT code, 2 runs (3 to 12 atoms): 24 to 45 s each on 16 vCPUs (AMD EPYC, Intel Xeon).", "melt, quench and vibrations of the glass with PET-MAD, 6 runs (96 atoms): 2,032 to 2,554 s each on 4 vCPUs (AMD EPYC).", "r²SCAN relaxation of the glass in our DFT code, 6 runs (96 atoms): 201 to 747 s each on 16 vCPUs (AMD EPYC, Intel Xeon).", "levels of the glass in our DFT code, once with HSE06 and twice with dielectric-dependent PBE0, 6 runs (96 atoms): 239 to 379 s each on 16 vCPUs (AMD EPYC, Intel Xeon).", "melt and quench of the film with PET-MAD, 16 runs (127 atoms): 1,803 to 2,802 s each on 4 vCPUs (AMD EPYC).", "relaxation of the sheet on the film with PET-MAD and D3, 16 runs (163 atoms): 360 to 1,049 s each on 4 vCPUs (AMD EPYC).", "r²SCAN+rVV10 relaxation of the stack in our DFT code, 16 runs (163 atoms): 88 to 225 s each on 16 vCPUs (AMD EPYC, Intel Xeon)."]}